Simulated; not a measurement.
{"formula": "MgZr2Rh4Zn", "space_group": "R-3m", "property": "relaxed structure and formation energy", "method": {"name": "r²SCAN", "program": "dft", "known_error": "On alloys and other crystals with few anions or none in our tests, it missed measured formation enthalpies by 0.05 eV per atom and volumes by 1.5% on average. Its competing phases and elements may have used any of our builds. Put on one zero, their energies agreed within 0.13 meV per atom in nine of ten, but about one magnetic run in fifty ended in another state."}, "notes": ["A learned potential took the relaxation's first steps, and DFT finished it. No distortion of lower symmetry was looked for, except any that an order of spins or orbitals brings, so the crystal may be unstable against one.", "The hull is built from a list of measured and predicted phases of these elements, in the same method. Most of those were relaxed by a learned potential and then loosely by DFT, which in a few left the potential's cell as it was.", "In our tests the cohesive energies of 22 transition metals missed by 0.4 eV per atom on average, and a compound carries its elements' errors in proportion.", "The states at the Fermi level are averaged over about 0.1 eV.", "A label such as Rh1 counts that element's sites, in the structure's order.", "The formation energy is relative to hcp Mg, ω-Zr (lower in r²SCAN than its usual form), fcc Rh and hcp Zn.", "Our list of phases has no other structure of this formula, so none was compared."], "values": {"formation_energy_eV_per_atom": -0.845, "energy_above_hull_meV_per_atom": 3, "cohesive_energy_eV_per_atom": 5.39, "band_gap_eV": 0.0, "states_at_fermi_level_per_eV_per_atom": 0.21, "unenhanced_sommerfeld_coefficient_mJ_per_K2_per_mol_of_atoms": 0.49, "density_g_per_cm3": 9.03, "volume_Å3_per_atom": 15.72, "magnetic_order": "none", "dimensions_of_bonding": 3, "is_polar": false, "nearest_neighbours_Å": {"Zr–Rh": 2.69, "Rh–Zn": 2.73, "Mg–Rh": 2.74}, "neighbours": {"Mg": "8 Rh at 2.74 Å and 6 Zr at 3.18 Å", "Zr": "8 Rh at 2.69 to 2.78 Å, 3 Zn at 3.13 Å and 3 Mg at 3.18 Å", "Rh1": "4 Zr (1 at 2.69 and 3 at 2.72 Å), 3 Zn at 2.73 Å, 1 Mg at 2.74 Å and 6 Rh at 3.15 Å", "Rh2": "1 Zn at 2.73 Å, 3 Mg at 2.74 Å, 4 Zr (3 at 2.74 and 1 at 2.78 Å) and 6 Rh (3 at 3.15 and 3 at 3.16 Å)", "Zn": "8 Rh at 2.73 Å and 6 Zr at 3.13 Å"}, "lowest_mixture_of_other_formulas": [{"formula": "MgZrRh2", "space_group": "Fm-3m", "share_of_atoms": 0.5, "formation_energy_eV_per_atom": -0.85, "structure_is_from": "the Materials Project"}, {"formula": "ZrRh2Zn", "space_group": "Fm-3m", "share_of_atoms": 0.5, "formation_energy_eV_per_atom": -0.848, "structure_is_from": "the Materials Project"}], "energy_above_that_mixture_meV_per_atom": 3}, "structure": {"cell": {"a": 4.463, "c": 21.871}, "sites": [["Mg", "3a", 0, 0, 0], ["Zr", "6c", 0, 0, 0.2482], ["Rh", "6c", 0, 0, 0.1252], ["Rh", "6c", 0, 0, 0.3753], ["Zn", "3b", 0, 0, 0.5]], "relaxed_in": "r²SCAN", "before_relaxation": {"source": "a calculated one from the Alexandria database", "space_group": "R-3m", "cell": {"a": 4.504, "c": 22.036}, "sites": [["Mg", "3a", 0, 0, 0], ["Zr", "6c", 0, 0, 0.2483], ["Rh", "6c", 0, 0, 0.1249], ["Rh", "6c", 0, 0, 0.3752], ["Zn", "3b", 0, 0, 0.5]]}}, "notes_on_the_results": {"notes": ["No lower state came from starting with parallel spins.", "Its electrons could fill whole bands, but these overlap the next by at least 0.81 eV."]}, "run_times": {"relaxation_and_ground_state": ["The learned potential PET-MAD, first guess at the structure, which DFT may not use (8 atoms): 16 s on 4 vCPUs (AMD EPYC).", "r²SCAN single point, 5 runs (8 atoms): from 7 s (256 k-points, light settings) to 17 s (864 k-points) on 4 vCPUs (AMD EPYC), summing to 57 s.", "r²SCAN relaxation (8 atoms, 338 k-points, 5 steps): 23 s on 4 vCPUs (AMD EPYC).", "r²SCAN single point with band energies (8 atoms, 392 k-points, bands at 180 k-points): 22 s on 4 vCPUs (AMD EPYC).", "Together these used 7.9 vCPU-minutes."]}}